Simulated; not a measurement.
{"formula": "NaAu(CN3S2)2·3H2O", "space_group": "P-1", "property": "band gap", "method": {"name": "HSE06, without phonons or spin–orbit coupling, but for the values that name the coupling", "program": "dft", "known_error": "In our tests on 150 semiconductors to which it gave 1 to 4 eV, HSE06 missed the measured gap by 0.3 eV on average, and was up to about 1 eV too narrow in ionic ones."}, "notes": ["HSE06's band edges were sought on its k-mesh, at points where the ground state's bands lie at or near their edges, and where its own levels pointed to a narrower gap. So a place that symmetry doesn't fix is usually taken from those bands, and is only rough.", "The change that spin–orbit coupling makes to the gap is from HSE06 made self-consistent with it.", "Coordinates of k are in the reciprocal axes of the conventional cell."], "structure": {"cell": {"a": 3.647, "b": 12.289, "c": 13.911, "alpha": 101.39, "beta": 92.59, "gamma": 98.99}, "sites": [["Na", "2i", 0.2148, 0.2835, 0.3777], ["Au", "2i", 0.184, 0.3887, 0.9683], ["C", "2i", 0.0442, 0.7319, 0.2565], ["C", "2i", 0.2518, 0.2395, 0.1262], ["O", "2i", 0.2186, 0.5914, 0.6453], ["O", "2i", 0.338, 0.3796, 0.5461], ["O", "2i", 0.3411, 0.8377, 0.5923], ["N", "2i", 0.1168, 0.7541, 0.3546], ["N", "2i", 0.2641, 0.1956, 0.2065], ["N", "2i", 0.3124, 0.8568, 0.3885], ["N", "2i", 0.3548, 0.0927, 0.1863], ["N", "2i", 0.3989, 0.9169, 0.3253], ["N", "2i", 0.4113, 0.0535, 0.0972], ["H", "2i", 0.1802, 0.328, 0.5798], ["H", "2i", 0.2554, 0.5183, 0.6075], ["H", "2i", 0.2126, 0.5811, 0.7125], ["H", "2i", 0.353, 0.8598, 0.5289], ["H", "2i", 0.4093, 0.9087, 0.6396], ["H", "2i", 0.4118, 0.6221, 0.429], ["S", "2i", 0.1504, 0.3713, 0.1296], ["S", "2i", 0.2131, 0.3923, 0.804], ["S", "2i", 0.2303, 0.846, 0.2108], ["S", "2i", 0.3523, 0.1475, 0.026]], "relaxed_in": "r²SCAN+rVV10", "starting_structure": "a measured one from the Crystallography Open Database"}, "values": {"band_gap_eV": 2.82, "gap_type": "indirect", "valence_top_at": "zone-boundary point k = (0, 0.5, 0)", "conduction_bottom_at": "zone-boundary point k = (−0.5, 0.5, 0.5)", "least_direct_gap_eV": 3.28, "least_direct_gap_at": "near k = (0.46, −0.35, 0.39)", "band_gap_with_spin_orbit_eV": 2.78, "least_direct_gap_with_spin_orbit_eV": 3.13}, "ground_state": {"method": "r²SCAN+rVV10", "program": "dft", "energy_above_hull_meV_per_atom": 243, "band_gap_eV": 2.1, "band_gap_with_spin_orbit_eV": 2.06, "magnetic_order": "none"}, "run_times": {"this_property": ["HSE06 single point with band energies (46 atoms, 20 k-points, bands at 5 k-points): 59 s on 32 vCPUs (AMD EPYC).", "HSE06 single point with band energies (46 atoms, 10 k-points, bands at 4 k-points): 45 s on 16 vCPUs (AMD EPYC).", "HSE06+SOC single point with band energies (46 atoms, 10 k-points, bands at 4 k-points): 14 min on 8 vCPUs (AMD EPYC).", "Together these used 2.5 vCPU-hours."]}}